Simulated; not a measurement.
{"molecule": "BCl2(OSiMe3)", "what": "The cross section and rate for the ionisation of dichloro(trimethylsiloxy)borane by electrons, with its polarisability, in the gas", "formula": "C3H9BCl2OSi", "ligands": {"OSiMe3": "trimethylsiloxo"}, "about": "Each species is calculated as one molecule in vacuum, in its lowest form found. Molecules are chosen to fill series, and some have never been made.", "series": ["The ions of MCl2(OSiMe3), in the gas", "The ions of B(OSiMe3)X2, in the gas", "The ions of BCl2X, in the gas"], "method": {"structure": "The lowest form found of the neutral, a singlet, from starts that the learned potential OrbMol-v2 proposed. It was relaxed in ωB97X-D3(BJ), in PySCF.", "cross_section": "The binary-encounter-Bethe (BEB) model of Kim and Rudd (Phys. Rev. A 50, 3954), a formula with no fitted constant, on the binding and kinetic energies of Hartree–Fock orbitals from PySCF 2.15.1. Those are in def2-TZVP. The level with the largest share (88%) of the orbital that ωB97X-D3(BJ)'s ion lacks is moved to ωB97M-V's vertical ionisation energy, as is any that lies above that, and the others keep Hartree–Fock's energies, which are often too deep. The rates depend strongly on those levels, so they're rougher than the peak. It's the total over all the ions that a collision gives, but leaves out excitation followed by autoionisation. Orbitals of like energies are listed together. Atoms beyond Ne have that basis uncontracted, and SBKJC core potentials, after Huo and Kim (Chem. Phys. Lett. 319, 576). Ionisation from those cores is left out.", "on_G₀W₀'s_levels": "The same sum, on ωB97X-D3(BJ)'s orbitals in that basis, with their binding energies from PySCF's G₀W₀ (density-fitted, by analytic continuation), and with no level moved. Each estimates a band of the photoelectron spectrum, without spin–orbit coupling, though beyond about 20 eV a real band often breaks up into satellites. Levels that DFT puts deeper than 40 eV only keep DFT's energies, and are marked so. A level's make-up is Löwdin's, in the free atoms' orbitals.", "dipole_and_polarisability": "ωB97M-V without its VV10 term, in PySCF, with all electrons in x2c-TZVPPall and diffuse functions. The polarisability is the electronic part alone, from the dipole in small static fields."}, "checks_against_measurements": ["On 13 measured peak cross sections of main-group molecules (etchants, CO2 and halides of Si, Ga, Ge and Sn), BEB on Hartree–Fock's levels is off by a mean of 1.54 Å² (20.6%), and it misses the limits that were set beforehand (20% in values, 50% in their differences, and 85% of those with the right sign). Its mean signed error is -9.8%, and its largest is 3.71 Å². Its differences between related molecules are 38% off, and 10 of the 11 that are clearly not zero have the right sign. On those 13, BEB on G₀W₀'s levels is off by 22.7%, and misses the limits too. On 7 more (alcohols, oxides of nitrogen and C2H2), which are too few to judge, the two are off by 12.5% and 20.6%, or 16.1% and 19.5% with a rough value for SiMe4.", "The rates, and the cross sections away from the peak, aren't checked.", "On 240 measured photoelectron bands up to 20 eV, of 50 small closed-shell molecules with no metal (matched in order), G₀W₀ is off by a mean of 0.24 eV (1.6%) and at most 1.0 eV, which passes the limit of 3% that was set beforehand. On 58 measured first bands of closed shells, many with heavy atoms, G₀W₀ is off by a mean of 0.15 eV (1.3%) and at most 0.5 eV, which passes the limit of 3% that was set beforehand. Radicals' aren't checked.", "On 16 measured polarisabilities (of hydrides, halides, three metallocenes and OsO4), ωB97M-V is off by a mean of 0.31 Å³ (3.6%), which passes the limit of 6% that was set beforehand, as do its trends. It had no case like this one, so this counts as unchecked."], "vertical_ionisation_energy_eV": {"ωB97M-V": 10.74, "PBE0-D3(BJ)": 10.24, "r²SCAN-D4": 9.84, "B2GP-PLYP-D3(BJ)": 10.79, "CCSD(T)": 10.93}, "Hartree–Fock_orbitals_[binding_eV,kinetic_eV,electrons]": [[12.0, 32.2, 4, "moved to the ionisation energy"], [12.2, 26.1, 2], [12.6, 23.8, 2], [13.3, 26.7, 4], [13.8, 39.8, 2], [14.8, 27.4, 6], [15.4, 25.5, 6], [16.3, 24.2, 2], [16.5, 40.6, 2], [17.1, 32.0, 2], [17.8, 35.8, 2], [21.3, 48.1, 2], [25.4, 33.0, 4], [26.6, 29.1, 2], [29.7, 15.6, 2], [30.7, 16.6, 2], [37.6, 71.8, 2], [210.4, 296.8, 2], [305.0, 435.9, 6], [560.0, 794.3, 2]], "BEB_cross_section_Å²": {"12 eV": 0.281, "15 eV": 1.78, "20 eV": 6.35, "30 eV": 13.1, "50 eV": 18.8, "70 eV": 20.1, "100 eV": 19.6, "200 eV": 15.5, "500 eV": 9.04, "1000 eV": 5.46}, "its_peak": {"eV": 75, "Å²": 20.1}, "BEB_rate_coefficient_for_Maxwellian_electrons_m³_per_s": {"kT = 2 eV": {"value": 2.7e-16, "with_the_methods'_highest_and_lowest_ionisation_energies": [2.6e-16, 3.9e-16]}, "kT = 3 eV": {"value": 2.8e-15, "with_the_methods'_highest_and_lowest_ionisation_energies": [2.7e-15, 3.4e-15]}, "kT = 5 eV": {"value": 2.2e-14, "with_the_methods'_highest_and_lowest_ionisation_energies": [2.1e-14, 2.4e-14]}, "kT = 10 eV": {"value": 1.3e-13, "with_the_methods'_highest_and_lowest_ionisation_energies": [1.3e-13, 1.3e-13]}}, "on_G₀W₀'s_levels": {"G₀W₀_levels_[binding_eV,kinetic_eV,electrons,make-up]": [[11.2, 34.6, 2, "58% C 2p"], [11.2, 34.8, 2, "39% Cl 3p, 34% C 2p"], [11.5, 27.5, 2, "61% Cl 3p, 26% C 2p"], [11.9, 24.1, 2, "97% Cl 3p"], [12.4, 26.2, 2, "88% Cl 3p"], [12.5, 31.0, 2, "59% Cl 3p"], [12.6, 42.0, 2, "37% O 2p, 35% Cl 3p"], [14.0, 28.2, 6, "53% C 2p, 35% H 1s"], [14.5, 26.9, 4, "52% C 2p, 28% H 1s"], [14.7, 25.0, 2, "53% C 2p, 30% H 1s"], [15.0, 36.1, 2, "42% O 2p, 20% C 2p"], [15.2, 24.8, 2, "52% C 2p"], [15.7, 33.8, 2, "38% Cl 3p, 29% O 2p"], [16.3, 30.1, 2, "49% Cl 3p"], [19.1, 47.0, 2, "58% O 2p"], [22.5, 33.9, 4, "52% C 2s, 37% H 1s"], [23.4, 29.4, 2, "47% C 2s, 31% H 1s"], [25.2, 15.7, 2, "78% Cl 3s, 20% B 2p"], [26.0, 17.3, 2, "73% Cl 3s"], [31.7, 72.0, 2, "69% O 2s"], [189.6, 296.4, 2, "99% B 1s", "DFT's"], [279.2, 435.5, 6, "99% C 1s", "DFT's"], [523.5, 793.7, 2, "100% O 1s", "DFT's"]], "BEB_cross_section_Å²": {"12 eV": 0.217, "15 eV": 2.27, "20 eV": 7.56, "30 eV": 15.0, "50 eV": 21.1, "70 eV": 22.2, "100 eV": 21.5, "200 eV": 16.9, "500 eV": 9.79, "1000 eV": 5.9}, "its_peak": {"eV": 72, "Å²": 22.2}, "BEB_rate_coefficient_for_Maxwellian_electrons_m³_per_s": {"kT = 2 eV": 3.2e-16, "kT = 3 eV": 3.3e-15, "kT = 5 eV": 2.6e-14, "kT = 10 eV": 1.5e-13}, "agreement": "Its first level, at 11.16 eV, is 4% above ωB97M-V's vertical ionisation energy. Its peak is 11% above that on Hartree–Fock's levels, and its rate at kT = 3 eV is 19% above theirs."}, "in_ωB97M-V": {"dipole_moment_D": 2.82, "mean_polarisability_Å³": 15.7}, "atoms_in_ωB97X-D3(BJ)_Å": "B 0.000 0.000 0.000; Cl -0.937 1.441 0.382; Cl 1.285 0.159 -1.213; C 0.129 -3.387 -1.167; Si 0.355 -2.722 0.555; C 2.147 -2.665 1.050; C -0.663 -3.667 1.788; O -0.260 -1.149 0.605; H 0.459 -4.437 -1.215; H -0.930 -3.352 -1.468; H 0.715 -2.812 -1.899; H 2.267 -2.210 2.046; H 2.743 -2.084 0.331; H 2.562 -3.685 1.093; H -0.565 -3.232 2.795; H -0.339 -4.719 1.837; H -1.729 -3.650 1.513", "run_times": ["ωB97X-D3(BJ) relaxations of a neutral species, with its vibrations, and its single points in four functionals and with spin–orbit coupling, and its ions at that structure, its Hartree–Fock orbitals and its dipole in small fields, in PySCF (17 atoms): 875 s on 8 vCPUs (AMD EPYC).", "ωB97X-D3(BJ) single points of a neutral and its cation, with the neutral's Hartree–Fock orbitals and G0W0 levels, in PySCF (17 atoms): 185 s on 8 vCPUs (AMD EPYC)."]}